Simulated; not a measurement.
{"formula": "Sr3Zn3Ga8", "space_group": "Immm", "property": "optical response and colour of a metal", "method": {"name": "r²SCAN", "program": "dft", "known_error": "In our tests on 21 metals, its reflectance near 633 nm missed the measured one by 4 percentage points in the median, but by 19 to 28 in copper, TiN and AuAl₂, and in an earlier test by 38 in VN."}, "notes": ["The spectrum is that of independent particles, without local fields or spin–orbit coupling. The free electrons' damping isn't calculated, but taken as 0.1 eV. The transitions between bands are smeared by 0.1 eV, and their lifetimes, which would smooth peaks and dips, are left out.", "A reflectance is a flat surface's at normal incidence, and the colour is that of its mirror reflection in daylight. They and ε are means over polarisations. The film is free-standing and has that mean ε, and the sunlight is AM1.5G. The sphere is far smaller than the wavelength, and a value for a range is a mean over photon energy. The dip is the lowest clear local minimum from 390 to 750 nm, and its place is only rough.", "The lowest plasmon is taken as the first energy at which ε₁ rises through zero with an ε₂ under 2, or under 5 if that zero is sharp. The strongest peak of energy loss can lie far higher. Over 8 eV ε₁ often grazes zero, so the plasmon can be many eV wide, and another zero could have counted. Its energy hasn't been tested against measurement."], "structure": {"cell": {"a": 4.439, "b": 9.781, "c": 13.189}, "sites": [["Sr", "2a", 0, 0, 0], ["Sr", "4i", 0, 0, 0.3043], ["Zn", "2d", 0.5, 0, 0.5], ["Zn", "4h", 0, 0.197, 0.5], ["Ga", "8l", 0, 0.2789, 0.1443], ["Ga", "8l", 0, 0.364, 0.3422]], "relaxed_in": "r²SCAN", "starting_structure": "a calculated one from the Alexandria database"}, "values": {"unscreened_plasma_energy_of_free_electrons_eV": 4.0, "least_unscreened_plasma_energy_over_polarisations_eV": 3.01, "polarisation_of_plasmon_and_onset": "along c", "lowest_plasmon_eV": 12.89, "interband_onset_eV": null, "reflectance_percent": {"450 nm": 64, "550 nm": 64, "633 nm": 61, "650 nm": 62}, "permittivity_at_633_nm": {"ε1": -3.3, "ε2": 29}, "dip_in_reflectance": {"wavelength_nm": 630, "reflectance_percent": 61}, "interband_ε2": {"0.5 eV": 90, "0.75 eV": 45, "1 eV": 34, "1.25 eV": 39, "1.5 eV": 33, "2 eV": 29, "3 eV": 16, "5 eV": 4.4}, "plasmonic_quality_−ε1/ε2_at_633_nm": 0.11, "colour_CIELAB": {"L*": 84, "a*": -2, "b*": -1, "C*": 2}, "sunlight_absorbed_by_an_opaque_piece_percent": 35, "daylight_through_a_10_nm_film_percent": 15, "width_of_hyperbolic_range_eV": 0.0, "absorption_of_a_small_sphere_in_water_um2_per_um3": {"400 to 700 nm": 11, "700 to 1350 nm": 4.1}, "mean_interband_ε2_from_800_to_2500_nm": 43}, "ground_state": {"method": "r²SCAN", "program": "dft", "energy_above_hull_meV_per_atom": 81, "magnetic_order": "none"}, "notes_on_the_results": {"notes": ["The free electrons' plasma energy is 4.00 eV (4.2 along a, 3.0 along b and 4.6 along c). The plasmon is given for light polarised along c, where the crystal conducts best. That polarisation's ε₁ first rises through zero at 1.27 eV, but with an ε₂ of 24 that is too damped to count as a plasmon. The lowest zero that is sharp, or has little loss, is the plasmon at 12.89 eV.", "For light polarised along c, the ε₂ of the transitions between bands is already over 1 at 0.3 eV, the lowest energy that is looked at, so no onset is given. A clear window, in which it stays under 1 just above the plasmon, is looked for only where the plasmon lies under 5 eV.", "At 633 nm, depending on the polarisation, it reflects 61% along a, 60% along b and 64% along c, a contrast of 5 points by the unrounded values.", "The absorption of a small sphere of it in water has no strong, clear peak between 0.5 and 5 eV, but rises to 98 μm² per μm³ by 5 eV. The sphere's plasmon needs ε₁ near −3.5 and a small ε₂.", "From 0.63 eV to 1.93 eV, ε₁ is negative for one polarisation and positive for another. But to count as hyperbolic it has to be larger in size than ε₂ in both, and no such range is 0.05 eV wide. Within that stretch it comes nearest at 0.92 eV, where ε is −18 + 34i along a, 20 + 46i along b and −29 + 32i along c."]}, "run_times": {"this_property": ["r²SCAN single point with independent-particle optics (14 atoms, 288 k-points, 144-point k-mesh for the optics, 183 bands, k·p interpolation between the k-points): 45 s on 16 vCPUs (AMD EPYC)."]}}